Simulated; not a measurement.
{"formula": "Tl4BiF7", "space_group": "C2/m", "property": "refractive index and optical absorption", "method": {"name": "r²SCAN+rVV10 by independent particles, moved to HSE06's gap, without excitons, local fields, phonons or spin–orbit coupling", "program": "dft", "known_error": "In our tests on 54 crystals with direct gaps over 1.2 eV, it missed the refractive index measured below the gap by 3% on average, while Abbe numbers were about a quarter too high, and absorption near the edge was often only half the measured."}, "notes": ["Local fields would lower the index and the absorption most for light polarised perpendicular to its layers. In our tests on four layered semiconductors, that index less the one within the layers was 0.2 to 0.6 too high, so a large birefringence may be half the real one, and a small one many times too small or of the wrong sign. If p, d or f levels of Tl and Bi form a band edge, spin–orbit coupling mixes them, which can shrink the spread between polarisations.", "The onsets share the error of HSE06's gap. In our tests on ten halides of Tl or Pb, HSE06 without spin–orbit coupling missed the measured gap by 0.3 eV on average, either way.", "In our tests on five halides of Tl or Pb, HSE06's gap with the coupling was 0.4 to 1.0 eV narrower than the measured one.", "Coordinates of k are in the reciprocal axes of the conventional cell.", "The remaining notes are on the crystal's structure and ground state.", "Without spin–orbit coupling, the gap in r²SCAN+rVV10 of a compound of Pb, Bi or Po can be far wider than the real one, as it is in PbTe and Bi₂Te₃.", "With spin–orbit coupling a gap in r²SCAN+rVV10 is usually too narrow, so it needn't be nearer the real one than the gap without."], "caution": "Some of these results are doubtful; see the notes after them.", "structure": {"cell": {"a": 18.526, "b": 4.509, "c": 6.265, "beta": 110.86}, "sites": [["Tl", "4i", 0.2848, 0, 0.782], ["Tl", "4i", 0.4067, 0, 0.4382], ["Bi", "2a", 0, 0, 0], ["F", "2b", 0, 0.5, 0], ["F", "4i", 0.0787, 0, 0.7969], ["F", "4i", 0.1093, 0, 0.3148], ["F", "4i", 0.276, 0, 0.165]], "relaxed_in": "r²SCAN+rVV10", "starting_structure": "a calculated one from the Alexandria database"}, "values": {"refractive_index_at_long_wavelengths": 1.95, "electronic_permittivity": 3.8, "refractive_index_at_589_nm": 2.02, "refractive_index_at_589_nm_by_polarisation": {"along b": 1.95, "perpendicular to the ab plane": 2.0, "along a": 2.11}, "birefringence_at_long_wavelengths": 0.123, "birefringence_at_589_nm": 0.159, "abbe_number": 18, "onset_of_direct_absorption_at_1_per_μm_eV": 3.97, "onset_above_band_gap_eV": 0.22, "onset_of_direct_absorption_at_10_per_μm_eV": 4.2, "direct_absorption_at_589_nm_per_μm": 0, "efficiency_of_an_ideal_solar_cell_0.5_μm_thick_by_direct_absorption_percent": 0.0}, "ground_state": {"method": "r²SCAN+rVV10", "program": "dft", "energy_above_hull_meV_per_atom": 84, "magnetic_order": "none"}, "notes_on_the_results": {"notes": ["Every transition is moved up by 0.58 eV, which makes the least direct gap 3.97 eV, as in HSE06. The band gap in HSE06 is 3.75 eV, and without phonons nothing is absorbed between the two.", "The transition across r²SCAN+rVV10's least direct gap, at the zone-boundary point k = (1, 0, −0.5), is allowed: its Kane energy 2|p|²/m is 3.74 eV, as a mean over polarisations.", "Some polarisation reaches 1 per μm at 3.97 eV, and at 4.17 eV all of them do, a spread of 0.21 eV. The first polarisation lies at 8° from a and the last nearly perpendicular to the ab plane, 86° apart.", "Up to 11 eV, the mean ε₂, smoothed by 0.1 eV, has peaks of 4.9 at 5.3 eV and 3.8 at 8.3 eV.", "Spin–orbit coupling, which is left out, narrows the least direct gap by 0.29 eV, and may move the onsets by as much."]}, "run_times": {"this_property": ["HSE06 single point with band energies (12 atoms, 30 k-points, bands at 4 k-points): 13 s on 16 vCPUs (Intel Xeon).", "r²SCAN+rVV10 single point with independent-particle optics (12 atoms, 72 k-points, 106 bands, k·p interpolation between the k-points): 73 s on 4 vCPUs (Intel Xeon).", "r²SCAN+rVV10 single point with independent-particle optics (12 atoms, 72 k-points, 1 k-point for the optics, 23 empty bands): 39 s on 4 vCPUs (Intel Xeon).", "Together these used 11 vCPU-minutes."]}}